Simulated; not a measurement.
{"material": "Hf(0001) on W-ended WC(0001) (tungsten carbide structure)", "family": "metal films on ceramics with which they would react", "design": {"metal": "Hf(0001)", "substrate": "WC(0001):W"}, "interface": "Hf(0001) on W-ended WC(0001) (tungsten carbide structure)", "metal_structure": "hcp", "model": "A clean film on a clean face, at 0 K. It is strained to a common cell with at least six of its atoms to a layer, and never to a smaller one or a multiple of that, even where the two lattices match, so it usually meets the face at many different sites. The work of adhesion is the work to part them, or twice the metal's surface energy if that is less. The contact angle follows from it by the Young–Dupré equation.", "method": "r²SCAN+rVV10 with PAW at 450 eV, in the DFT code. The learned potential PET-MAD searched for the face's reconstruction and the film's placing, and DFT relaxed the lowest that it found, with the ceramic's lower half held and the film's outer layers rigid. There is no dipole correction. Each material's crystal and surface energy, and an insulator's band edges, were calculated once beforehand, and aren't among this design's timed runs.", "check_against_measurements": {"summary": "This method failed its check. On 45 pairs that would react, changes in the work of adhesion were 1.3 J/m² from those of liquid drops, mostly read at second hand, where 0.45 was allowed and predicting none gives 0.94. Under half of the large changes had the right sign. The drops' works were divided by 0.78, for temperature. A real drop lies on the products of its reaction, while this film lies on the unreacted crystal. The angle was not scored, and the height and any barrier are unchecked.", "properties": {}}, "known_limit": "The work to part is the strained film's, while the metal's surface energy is the unstrained one. The contact angle, the cap on the work of adhesion and any interface energy therefore mix the two, and may be biased where the strain changes the film's area by over 5%, as it does in this cell. The size of that bias wasn't calculated.", "work_of_adhesion_J_per_m2": 4.33, "work_to_part_J_per_m2": 4.57, "work_to_part_before_sides_relax_J_per_m2": 4.8, "work_to_part_by_PET_MAD_J_per_m2": 4.61, "given_back_as_sides_relax_J_per_m2": {"film": 0.13, "ceramic": 0.1}, "contact_angle_degrees": 0, "metal_surface_energy_J_per_m2": 2.17, "ceramic_surface_energy_mean_of_both_faces_J_per_m2": 5.39, "first_layer_above_highest_ceramic_atom_angstrom": 2.47, "first_layer_to_nearest_ceramic_atom": {"Hf–W": {"least_angstrom": 2.64, "mean_angstrom": 2.77, "film_atoms": 7, "film_atoms_near_the_least": 7, "near_means_within_angstrom": 0.35}, "Hf–C": {"least_angstrom": 3.9, "mean_angstrom": 4.02, "film_atoms": 7, "film_atoms_near_the_least": 6, "near_means_within_angstrom": 0.35}}, "in_the_top_angstrom_of_a_cell_of_the_bare_face": "1 W", "area_angstrom2": 65.9, "film_principal_strains": [0.0345, 0.0345], "angle_as_laid_between_film_shortest_in_plane_bond_and_face_shortest_repeat_degrees": 19.1, "k_mesh": [4, 4, 1], "structure_relaxed_by_PET_MAD": {"cell_angstrom": [[8.72, 0.0, 0.0], [4.36, 7.552, 0.0], [0.0, 0.0, 27.866]], "elements": ["W", "W", "W", "W", "W", "W", "W", "W", "W", "C", "C", "C", "C", "C", "C", "C", "C", "C", "W", "W", "W", "W", "W", "W", "W", "W", "W", "C", "C", "C", "C", "C", "C", "C", "C", "C", "W", "W", "W", "W", "W", "W", "W", "W", "W", "C", "C", "C", "C", "C", "C", "C", "C", "C", "Hf", "Hf", "Hf", "Hf", "Hf", "Hf", "Hf", "Hf", "Hf", "Hf", "Hf", "Hf", "Hf", "Hf", "Hf", "Hf", "Hf", "Hf", "Hf", "Hf", "Hf", "Hf", "Hf", "Hf", "Hf", "Hf", "Hf", "Hf"], "positions_angstrom": [[8.723, -0.001, 12.336], [10.183, 2.581, 12.326], [11.714, 5.067, 12.324], [2.839, 0.054, 12.324], [4.362, 2.518, 12.172], [5.87, 4.991, 12.322], [5.753, -0.026, 12.322], [7.253, 2.424, 12.322], [8.722, 5.032, 12.344], [4.392, 5.881, 10.902], [1.429, 0.862, 10.903], [2.9, 3.379, 10.884], [7.281, 5.887, 10.923], [4.34, 0.821, 10.882], [5.838, 3.348, 10.882], [10.178, 5.853, 10.925], [7.258, 0.805, 10.901], [8.7, 3.359, 10.925], [-0.001, -0.0, 9.475], [1.445, 2.523, 9.479], [2.908, 5.04, 9.477], [2.9, -0.002, 9.477], [4.359, 2.517, 9.454], [5.822, 5.038, 9.478], [5.811, -0.011, 9.478], [7.27, 2.512, 9.476], [8.72, 5.034, 9.484], [4.36, 5.874, 8.089], [1.453, 0.839, 8.089], [2.907, 3.356, 8.089], [7.267, 5.874, 8.089], [4.36, 0.839, 8.089], [5.813, 3.356, 8.089], [10.173, 5.874, 8.089], [7.267, 0.839, 8.089], [8.72, 3.356, 8.089], [8.717, 0.001, 6.59], [10.17, 2.518, 6.59], [11.624, 5.036, 6.59], [2.904, 0.001, 6.59], [4.357, 2.518, 6.59], [5.81, 5.036, 6.59], [5.81, 0.001, 6.59], [7.264, 2.518, 6.59], [8.717, 5.036, 6.59], [4.353, 5.874, 5.5], [1.447, 0.84, 5.5], [2.9, 3.357, 5.5], [7.26, 5.874, 5.5], [4.353, 0.84, 5.5], [5.807, 3.357, 5.5], [10.167, 5.874, 5.5], [7.26, 0.84, 5.5], [8.714, 3.357, 5.5], [14.316, 8.868, 14.828], [17.443, 10.046, 14.818], [17.984, 13.347, 14.826], [20.586, 11.222, 14.813], [21.249, 14.299, 14.813], [23.581, 12.178, 14.814], [20.031, 7.925, 14.824], [19.315, 14.702, 17.331], [18.065, 8.262, 17.311], [18.675, 11.474, 17.309], [21.194, 9.339, 17.332], [21.801, 12.563, 17.356], [15.588, 10.399, 17.312], [24.898, 13.649, 17.332], [14.328, 8.968, 19.852], [17.443, 10.047, 19.852], [18.066, 13.284, 19.852], [20.557, 11.126, 19.852], [21.18, 14.362, 19.852], [23.672, 12.205, 19.852], [19.934, 7.89, 19.852], [19.312, 14.722, 22.366], [18.066, 8.249, 22.366], [18.689, 11.486, 22.366], [21.18, 9.328, 22.366], [21.803, 12.564, 22.366], [15.574, 10.407, 22.366], [24.917, 13.643, 22.366]]}, "structure_relaxed_by_DFT": {"cell_angstrom": [[8.72, 0.0, 0.0], [4.36, 7.552, 0.0], [0.0, 0.0, 27.866]], "elements": ["W", "W", "W", "W", "W", "W", "W", "W", "W", "C", "C", "C", "C", "C", "C", "C", "C", "C", "W", "W", "W", "W", "W", "W", "W", "W", "W", "C", "C", "C", "C", "C", "C", "C", "C", "C", "W", "W", "W", "W", "W", "W", "W", "W", "W", "C", "C", "C", "C", "C", "C", "C", "C", "C", "Hf", "Hf", "Hf", "Hf", "Hf", "Hf", "Hf", "Hf", "Hf", "Hf", "Hf", "Hf", "Hf", "Hf", "Hf", "Hf", "Hf", "Hf", "Hf", "Hf", "Hf", "Hf", "Hf", "Hf", "Hf", "Hf", "Hf", "Hf"], "positions_angstrom": [[8.72, -0.001, 12.303], [10.172, 2.588, 12.3], [11.698, 5.085, 12.304], [2.83, 0.038, 12.304], [4.359, 2.52, 12.181], [5.879, 5.0, 12.298], [5.75, -0.036, 12.298], [7.272, 2.429, 12.302], [8.72, 5.033, 12.325], [4.396, 5.876, 10.915], [1.433, 0.868, 10.916], [2.907, 3.383, 10.906], [7.276, 5.886, 10.925], [4.335, 0.829, 10.906], [5.835, 3.342, 10.906], [10.178, 5.86, 10.926], [7.25, 0.806, 10.915], [8.704, 3.358, 10.926], [-0.001, -0.0, 9.464], [1.448, 2.522, 9.466], [2.91, 5.038, 9.464], [2.901, 0.003, 9.464], [4.359, 2.518, 9.448], [5.819, 5.036, 9.465], [5.81, -0.006, 9.466], [7.266, 2.512, 9.464], [8.719, 5.034, 9.474], [4.36, 5.874, 8.089], [1.453, 0.839, 8.089], [2.907, 3.356, 8.089], [7.267, 5.874, 8.089], [4.36, 0.839, 8.089], [5.813, 3.356, 8.089], [10.173, 5.874, 8.089], [7.267, 0.839, 8.089], [8.72, 3.356, 8.089], [8.717, 0.001, 6.59], [10.17, 2.518, 6.59], [11.624, 5.036, 6.59], [2.904, 0.001, 6.59], [4.357, 2.518, 6.59], [5.81, 5.036, 6.59], [5.81, 0.001, 6.59], [7.264, 2.518, 6.59], [8.717, 5.036, 6.59], [4.353, 5.874, 5.5], [1.447, 0.84, 5.5], [2.9, 3.357, 5.5], [7.26, 5.874, 5.5], [4.353, 0.84, 5.5], [5.807, 3.357, 5.5], [10.167, 5.874, 5.5], [7.26, 0.84, 5.5], [8.714, 3.357, 5.5], [14.348, 8.854, 14.784], [17.444, 10.047, 14.817], [17.946, 13.333, 14.783], [20.588, 11.222, 14.792], [21.238, 14.297, 14.791], [23.578, 12.19, 14.788], [20.03, 7.973, 14.785], [19.31, 14.691, 17.239], [18.051, 8.283, 17.231], [18.668, 11.464, 17.231], [21.208, 9.35, 17.239], [21.804, 12.568, 17.279], [15.607, 10.406, 17.232], [24.885, 13.663, 17.239], [14.327, 8.972, 19.751], [17.441, 10.051, 19.751], [18.064, 13.287, 19.751], [20.556, 11.129, 19.751], [21.178, 14.366, 19.751], [23.67, 12.208, 19.751], [19.933, 7.893, 19.751], [19.31, 14.726, 22.264], [18.064, 8.253, 22.264], [18.687, 11.489, 22.264], [21.178, 9.332, 22.264], [21.801, 12.568, 22.264], [15.573, 10.41, 22.264], [24.916, 13.647, 22.264]]}, "work_of_adhesion_is_capped": "The calculated work to part is larger than the metal's own work of cohesion, so the work of adhesion is the latter. The work to part is the interface's, and a margin of under about 0.1 J/m² doesn't settle which would break first.", "notes_on_the_results": {"warnings": ["By PET-MAD's energies of known phases, these two would react, by 0.60 eV an atom. This is their contact before any new phase has grown."]}, "run_times": ["search of a film's placings with PET-MAD (82 atoms): 29 s on 16 vCPUs (AMD EPYC).", "r²SCAN+rVV10 relaxation of a slab, 5 runs (28 to 82 atoms): 64 to 487 s each on 16 vCPUs (Intel Xeon)."]}